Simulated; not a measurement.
{"formula": "CuGaTe2", "space_group": "R3m", "property": "phonon spectrum", "method": {"name": "harmonic phonons by finite displacements in r²SCAN+rVV10", "program": "The DFT code for the forces and phonopy 4.13 for the dynamical matrices, with our own scripts for the force constants, their interpolation and the sums", "known_error": "In our tests on crystals that r²SCAN makes metals without moments, the entropy at 298 K was typically 2% from the measured one and at worst 13% too low (13 crystals), the highest optical frequency at Γ, without any longitudinal shift, typically 4% and at worst 14% (14), and the zone's boundary wasn't tested. Those tests had phonopy's usual interpolation, and not this one, which hasn't been tested against measurement. It's least sure for the softest sound waves, which it can make too stiff or too soft, and so for the displacements, above all in layers, chains or molecules."}, "notes": ["The force constants are from frozen waves at 4 distinct wavevectors, on a superlattice that is at least 8 Å across.", "The electrons are smeared by 0.15 eV, which weakens any anomaly that comes from the Fermi surface.", "On a superlattice under 10 Å across the displacements may be off by 5% or more, since it has few of the long waves on which they rest.", "The sums over the modes are given whether or not the crystal survives to each temperature, and leave out anharmonicity, thermal expansion and the electrons' part.", "The k-points can move a metal's low modes far: in our tests a denser mesh raised one by half in one metal, and made a large imaginary one real in another.", "An instability that the Fermi surface causes between the calculated wavevectors could be missed, as could a weak one to a uniform strain.", "The Debye temperature is that of a Debye spectrum with the same mean frequency, and can lie far from the usual one, which rests on the sound waves.", "Wavevectors q are in the reciprocal axes of the conventional cell.", "The values leave out spin–orbit coupling.", "The remaining notes are on the crystal's structure and ground state.", "r²SCAN+rVV10 puts Cu's and Ag's filled d levels too high, so such a compound's gap is typically 0.6 to 1.1 eV too narrow, and can close."], "caution": "Some of these results are doubtful; see the notes after them.", "values": {"has_imaginary_modes": false, "highest_frequency_cm-1": 244, "optical_frequencies_at_gamma_cm-1": [40, 40, 121, 150, 163, 163, 192, 192, 238], "frequencies_at_zone_boundary_cm-1": {"q = (0, 0, 3/2)": [32, 32, 36, 36, 87, 92, 148, 165, 165, 191, 191, 244], "q = (0, 1/2, 1)": [41, 43, 57, 59, 129, 137, 148, 156, 176, 182, 196, 233], "q = (1/2, 0, 1/2)": [48, 60, 72, 75, 121, 123, 150, 156, 176, 178, 196, 233]}, "dispersion_cm-1": {"(ζ, 0, 0)": {"ζ = 0": [0, 0, 0, 40, 40, 121, 150, 163, 163, 192, 192, 238], "ζ = 3/8*": [44, 52, 58, 82, 109, 131, 141, 158, 176, 183, 196, 233], "ζ = 3/4*": [42, 49, 49, 75, 92, 112, 143, 161, 172, 188, 194, 237], "ζ = 9/8*": [29, 41, 43, 52, 70, 108, 146, 163, 167, 191, 192, 241], "ζ = 3/2": [41, 43, 57, 59, 129, 137, 148, 156, 176, 182, 196, 233]}, "(ζ, ζ, 0)": {"ζ = 0": [0, 0, 0, 40, 40, 121, 150, 163, 163, 192, 192, 238], "ζ = 1/6*": [36, 50, 61, 79, 88, 126, 138, 161, 173, 186, 195, 234], "ζ = 1/4*": [47, 68, 74, 83, 111, 128, 144, 163, 172, 176, 199, 232], "ζ = 1/3*": [53, 59, 75, 94, 122, 125, 153, 162, 166, 170, 202, 231], "ζ = 1/2": [41, 43, 57, 59, 129, 137, 148, 156, 176, 182, 196, 233]}, "(0, 0, ζ)": {"ζ = 0": [0, 0, 0, 40, 40, 121, 150, 163, 163, 192, 192, 238], "ζ = 3/8*": [11, 11, 25, 40, 40, 119, 149, 163, 163, 192, 192, 239], "ζ = 3/4*": [20, 20, 39, 39, 49, 114, 148, 164, 164, 191, 191, 241], "ζ = 9/8*": [28, 28, 38, 38, 71, 104, 148, 164, 164, 191, 191, 243], "ζ = 3/2": [32, 32, 36, 36, 87, 92, 148, 165, 165, 191, 191, 244]}}, "density_of_states": {"bin_width_cm-1": 20, "percent_of_modes": [0, 3, 17, 11, 4, 5, 9, 10, 17, 13, 1, 8, 0]}, "mean_frequency_cm-1": 129, "mean_frequency_by_element_cm-1": {"Cu": 133, "Ga": 151, "Te": 115}, "debye_temperature_of_the_mean_frequency_K": 247, "widest_gap_cm-1": 29, "branch_groups": [{"branches": 11, "range_cm-1": [0, 202], "kinetic_energy_percent": {"Te": 52, "Cu": 27, "Ga": 21}}, {"branches": 1, "range_cm-1": [231, 244], "kinetic_energy_percent": {"Ga": 71, "Te": 29}}], "zero_point_energy_meV_per_atom": 23.9, "vibrational_free_energy_meV_per_atom": {"50 K": 23, "100 K": 16, "200 K": -9, "298 K": -46, "600 K": -204, "1000 K": -473}, "vibrational_entropy_J_per_K_mol_atoms": {"50 K": 6.8, "100 K": 16.9, "200 K": 31.5, "298 K": 40.9, "600 K": 58.0, "1000 K": 70.7}, "isochoric_heat_capacity_J_per_K_mol_atoms": {"50 K": 10.5, "100 K": 18.5, "200 K": 22.9, "298 K": 24.0, "600 K": 24.7, "1000 K": 24.9}, "isochoric_specific_heat_at_298_K_J_per_g_K": 0.247, "mean_on_site_force_constant_N_per_m": {"Cu": 79, "Ga": 111, "Te": 125}, "rms_displacement_along_one_axis_at_298_K_Å": {"Cu": 0.131, "Ga": 0.116, "Te": 0.108}, "rms_displacement_along_one_axis_at_0_K_Å": {"Cu": 0.052, "Ga": 0.047, "Te": 0.04}, "rms_displacement_by_axis_at_298_K_Å": {"Cu": {"c": 0.138, "perpendicular to c": 0.127}, "Ga": {"c": 0.109, "perpendicular to c": 0.119}, "Te": {"c": 0.106, "perpendicular to c": 0.109}}}, "measured": ["Measured on CuGaTe2 (I-42d): Debye temperature 229 K (from elastic constants, from speeds of sound).", "Measured on CuGaTe2 (chalcopyrite, I-42d): Debye temperature 183 K."], "structure": {"cell": {"a": 4.258, "c": 20.685}, "sites": [["Cu", "3a", 0, 0, 0], ["Ga", "3a", 0, 0, 0.4849], ["Te", "3a", 0, 0, 0.3617], ["Te", "3a", 0, 0, 0.8743]], "relaxed_in": "r²SCAN+rVV10", "starting_structure": "a calculated one from the Materials Project"}, "ground_state": {"method": "r²SCAN+rVV10", "program": "dft", "energy_above_hull_meV_per_atom": 61, "magnetic_order": "none"}, "notes_on_the_results": {"notes": ["For the interpolation, each force constant is shared among its pair's periodic images, with weights that fall as the seventh power of their distance, and the shares are then adjusted to meet Born and Huang's conditions of rotational invariance and zero stress. That leaves the modes at the superlattice's own wavevectors as they were calculated.", "The zone's boundary is listed only where a wave doubles the cell. The softest mode there has 65% of its kinetic energy on Te and 35% on Cu, and moves the atoms mostly perpendicular to c.", "It's calculated as a metal, without LO–TO splitting, so if the real crystal has a gap, the top of each band of modes may be too low.", "The dispersion's lines are in the reciprocal axes of the conventional cell, and run from Γ up to the wave that doubles the primitive cell. A point with * is interpolated, which is least sure for the lowest branches, and can make a real mode imaginary, or an imaginary one real. On a superlattice under 10 Å across, a low mode with * can be off by half or more, as one was in our test of HfVGe.", "The remaining notes are on the crystal's structure and ground state.", "The crystal lies 61 meV per atom above another structure of this formula, a measured one (COD 1542204) in space group I-42d."]}, "run_times": {"this_property": ["r²SCAN+rVV10 single point (4 atoms, 1,568 k-points): 37 s on 4 vCPUs (AMD EPYC).", "r²SCAN+rVV10 single point, 28 runs: from 24 s (4 atoms, 1,568 k-points) to 53 s (8 atoms, 784 k-points) on 16 vCPUs (AMD EPYC), summing to 19 min.", "phonopy, phonon spectrum and thermal properties from given force constants (4 atoms): 2 s on 4 vCPUs (Intel Xeon).", "phonopy, phonon spectrum and thermal properties from given force constants (4 atoms): 1 s on 1 vCPU (Intel Xeon).", "phonopy, phonon density of states from given force constants (4 atoms): 1 s on 1 vCPU (Intel Xeon).", "phonopy, phonon dispersion from given force constants (4 atoms): 1 s on 1 vCPU (Intel Xeon).", "Together these used 5.0 vCPU-hours."]}}